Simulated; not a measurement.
{"formula": "Al2SiTe", "space_group": "I-42d", "property": "refractive index and optical absorption", "method": {"name": "r²SCAN+rVV10 by independent particles, moved to HSE06's gap, without excitons, local fields, phonons or spin–orbit coupling", "program": "dft", "known_error": "In our tests on 54 crystals with direct gaps over 1.2 eV, it missed the refractive index measured below the gap by 3% on average, while Abbe numbers were about a quarter too high, and absorption near the edge was often only half the measured."}, "notes": ["If p, d or f levels of Te form a band edge, spin–orbit coupling mixes them, which can brighten a weak or forbidden transition, though not one that parity forbids.", "The onsets share the error of HSE06's gap. In our tests on 150 semiconductors to which it gave 1 to 4 eV, HSE06 missed the measured gap by 0.3 eV on average, and was up to about 1 eV too narrow in ionic ones.", "The remaining notes are on the crystal's structure and ground state.", "The gap in r²SCAN+rVV10 is typically 20 to 30% too narrow, by our tests.", "With spin–orbit coupling a gap in r²SCAN+rVV10 is usually too narrow, so it needn't be nearer the real one than the gap without."], "caution": "Some of these results are doubtful; see the notes after them.", "values": {"refractive_index_at_long_wavelengths": 3.07, "electronic_permittivity": 9.39, "refractive_index_at_589_nm": 3.5, "refractive_index_at_589_nm_by_polarisation": {"across c": 3.51, "along c": 3.5}, "birefringence_at_long_wavelengths": 0.021, "birefringence_at_589_nm": 0.009, "abbe_number": null, "onset_of_direct_absorption_at_1_per_μm_eV": 2.53, "onset_above_band_gap_eV": 0.95, "onset_of_direct_absorption_at_10_per_μm_eV": 2.97, "direct_absorption_at_589_nm_per_μm": 0.028, "efficiency_of_an_ideal_solar_cell_0.5_μm_thick_by_direct_absorption_percent": 7.8}, "structure": {"cell": {"a": 5.94, "c": 11.881}, "sites": [["Al", "8d", 0.2047, 0.25, 0.125], ["Si", "4a", 0, 0, 0], ["Te", "4b", 0, 0, 0.5]], "relaxed_in": "r²SCAN+rVV10", "starting_structure": "a calculated one from the Alexandria database"}, "ground_state": {"method": "r²SCAN+rVV10", "program": "dft", "energy_above_hull_meV_per_atom": 42, "magnetic_order": "none"}, "notes_on_the_results": {"notes": ["Every transition is moved up by 0.35 eV, which makes the least direct gap 1.58 eV, as in HSE06. That is also its band gap.", "The transition across r²SCAN+rVV10's least direct gap, at Γ, is forbidden or nearly so: its Kane energy 2|p|²/m is under 0.01 eV. The first transition at that point whose mean Kane energy is 1 eV or more lies 1.30 eV higher.", "Direct absorption that is under 1 per μm, but can still matter in a thick piece, begins at the least direct gap of 1.58 eV.", "The polarisations' onsets lie close together: their spread, from where one reaches 1 per μm to where all do, is 0.05 eV.", "Up to 9 eV, the mean ε₂, smoothed, has a peak of 25 at 3.9 eV.", "Light of 589 nm lies above the direct gap, so the index there is the real part of a complex one, which we haven't tested and which can change fast with the wavelength. The mean index rises by 0.4936 from 656 to 486 nm, for an Abbe number of 5.1, which doesn't count, since the crystal absorbs at or near those wavelengths.", "Sunlight (AM1.5G) offers 26.2 mA/cm² above the band gap of 1.58 eV, of which a film 500 nm thick on a mirror, with no reflection at its front, absorbs 6.8. With only the radiative loss of a perfect absorber with that gap, a film's efficiency would be 7.8%.", "Spin–orbit coupling, which is left out, narrows the least direct gap by 0.13 eV, and may move the onsets by as much."]}, "run_times": {"this_property": ["HSE06 single point with band energies (8 atoms, 75 k-points, bands at 3 k-points): 74 s on 16 vCPUs (Intel Xeon).", "r²SCAN+rVV10 single point with independent-particle optics, 2 runs (8 atoms, 75 k-points): 23 s (1 k-point for the optics, 13 empty bands) and 60 s (39 empty bands) on 4 vCPUs (AMD EPYC).", "Together these used 25 vCPU-minutes."]}}